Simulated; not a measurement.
{"formula": "SrTaF7", "space_group": "P2_1/m", "property": "point defect", "of": {"defect": "interstitial F"}, "method": {"name": "HSE06 supercell at one k-point, with the atoms held where r²SCAN left them after a search in PBEsol, and corrected for its size", "program": "VASP 6.6.1, with our DFT code for the band gap and the permittivities, and pydefect 0.10.1 for the correction", "known_error": "This sort of defect wasn't checked systematically, but donors' levels deeper than 0.1 eV were 0.3 eV from measured ones on average, and anion vacancies' 0.5 eV; it binds localised holes less deeply than our study in r²SCAN, by up to 2 eV in the widest gaps."}, "notes": ["Charges from +1 to −1 were calculated, in a supercell of 72 atoms whose images lie 9.9 Å apart. There, at one mean-value k-point, away from Γ, VASP relaxed nine defect structures with PBEsol, and then, with r²SCAN, the best at each charge that the defect held. A relaxation stops, often at its first step in the second functional, once it is predicted to gain under 4 meV more in the first or 8 meV in the second, and that gain is counted. One that runs out of steps may have up to 50 meV left. The size correction (after Kumagai and Oba) uses a static permittivity of 7.7 to 8.6 by axis.", "Each charge's spin was chosen in PBEsol, at a k-point that splits degenerate levels, so a higher one may be the true one. Only its likeliest places were calculated, so a lower one may have been missed. Only the nearest neighbours are listed, so longer bonds may be left out.", "The remaining notes are on the crystal's structure and ground state.", "The gap of a halide in r²SCAN is typically 25 to 35% too narrow, by our tests."], "caution": "Some of these results are doubtful; see the notes after them.", "values": {"host_band_gap_eV": 7.85, "stable_charges": [1, 0, -1], "further_charges_may_be_stable": true, "transition_levels": [{"charges": "+1/0", "above_valence_band_eV": 0.8, "below_conduction_band_eV": 7.04}, {"charges": "0/-1", "above_valence_band_eV": 1.91, "below_conduction_band_eV": 5.94}]}, "structure": {"cell": {"a": 4.875, "b": 7.218, "c": 6.718, "beta": 94.29}, "sites": [["Sr", "2e", 0.031, 0.25, 0.3169], ["Ta", "2e", 0.4644, 0.25, 0.7817], ["F", "2e", 0.1671, 0.25, 0.9542], ["F", "2e", 0.5837, 0.25, 0.5053], ["F", "2e", 0.649, 0.25, 0.0514], ["F", "4f", 0.1923, 0.0758, 0.6412], ["F", "4f", 0.3239, 0.5264, 0.2155]], "relaxed_in": "r²SCAN", "starting_structure": "a calculated one from the Materials Project"}, "ground_state": {"method": "r²SCAN", "program": "our DFT code", "energy_above_hull_meV_per_atom": 0, "magnetic_order": "none"}, "notes_on_the_results": {"notes": ["VASP then ran HSE06 on three of the defect's structures and on the perfect cell, with the atoms held. Those are the states that were stable in r²SCAN or might become so, and the hybrid hasn't tested any other charge. The valence-band top is the perfect cell's highest level, moved by r²SCAN's step from its k-point to the true top, and the gap of 7.8 eV is HSE06's by our DFT code. These values leave out spin–orbit coupling, which narrows the ground state's gap by 0.04 eV.", "As the Fermi level rises through the gap, the defect's charge goes from +1 to 0, then −1. (+1/0) lies 0.80 eV above the valence-band top and 7.04 eV below the conduction-band bottom. (0/−1) lies 1.91 eV above the valence-band top and 5.94 eV below the conduction-band bottom.", "Counting from the valence-band top, the study from r²SCAN's energies, in the same gap, has (0/−1) at 3.16 eV. That study's energy at a charge of 0 isn't plain r²SCAN's, whose self-interaction tends to spread a carrier. The trapped hole's energy is taken from its orbital, as calculated in the same structure without that carrier.", "At a charge of −1, it has 1 Ta at 2.00 Å, 3 F at 2.29 to 2.42 Å and 1 Sr at 2.65 Å, and one F atom has moved 1.1 Å away from it. At a charge of 0, with one unpaired electron and 92% of the atoms' spin on two F, it has 2 F at 1.94 to 2.25 Å and 1 Ta at 2.30 Å. At a charge of +1, it has 2 F at 1.72 Å.", "At a charge of +1, HSE06 leaves a force of 1.1 eV/Å, net of any in the perfect cell, on an atom, so that state might gain up to some tenths of an eV by relaxing. With self-interaction taken out, the study in r²SCAN traps a hole 3.16 eV from the valence-band top, at a charge of 0. Methods can differ by half an eV or more on such a carrier, even on one structure.", "No starting structure put a second hole into the first one's distortion, so a state with two may lie lower than any here, which would deepen its level or add one.", "In the study in r²SCAN, the last hole at a charge of +1 is bound hardly more deeply, if at all, than one that traps itself in the perfect crystal, which gains 1.61 eV with its self-interaction avoided. So it may belong or pass to the host, and that charge may not be stable. HSE06 often makes so wide a gap too narrow, by a few tenths of an eV or, in the widest, by over 2 eV, so levels may lie further from one edge or both than is given, and one just inside the true gap may be missed."]}, "run_times": {"this_property": ["Our DFT code, r²SCAN single point (18 atoms, 40 k-points): 8 s on 4 vCPUs (AMD EPYC).", "Our DFT code, HSE06 single point with band energies (18 atoms, 24 k-points, bands at 2 k-points): 48 s on 16 vCPUs (AMD EPYC).", "Our DFT code, r²SCAN single point with band energies (18 atoms, 72 k-points, bands at 4 k-points): 11 s on 4 vCPUs (AMD EPYC).", "Our DFT code, r²SCAN DFPT Γ-point phonons, permittivity and Born charges with their ground state (18 atoms, 40 k-points, further k-points of its own for the field's response): 30 s on 16 vCPUs (AMD EPYC).", "pydefect, finite-size charge corrections, 18 runs: 2 to 3 s each on 4 vCPUs, summing to 41 s.", "Its runs, timed or not, include those on the perfect crystal, and the semilocal search for the defect's structures."]}}